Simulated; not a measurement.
{"formula": "BaCdOS", "space_group": "P6_3mc", "property": "band gap under pressure", "method": {"name": "r²SCAN, from cells of slightly less and more volume with the shape and atoms relaxed, at 0 K", "program": "dft", "known_error": "In our tests of r²SCAN on nine mostly stiff crystals without moments, the gap's dE/d ln V was on average 1.0 eV from the measured one and its dE/dP 7 meV per GPa, though a soft crystal's error per GPa can be many times that."}, "notes": ["The remaining notes are on the crystal's structure and ground state.", "The gap of an oxide of Zn, Cd, In or tetravalent Sn in r²SCAN is often half the real one."], "structure": {"cell": {"a": 4.215, "c": 12.425}, "sites": [["Ba", "2b", "1/3", "2/3", 0], ["Cd", "2a", 0, 0, 0.2328], ["O", "2a", 0, 0, 0.0618], ["S", "2b", "1/3", "2/3", 0.3058]], "relaxed_in": "r²SCAN", "starting_structure": "a calculated one, made by putting other elements into a structure from the Materials Project or the Crystallography Open Database and relaxing it with the learned potential PET-OMat"}, "values": {"gap_slope_with_pressure_meV_per_GPa": 36.4, "gap_slope_with_log_volume_eV": -2.0, "least_direct_gap_slope_with_log_volume_eV": -2.0, "hydrostatic_bulk_modulus_GPa": 54.8}, "ground_state": {"method": "r²SCAN", "program": "dft", "energy_above_hull_meV_per_atom": 0, "band_gap_eV": 2.4, "magnetic_order": "none"}, "notes_on_the_results": {"notes": ["With 2% less and more volume (steps of 0.02 in ln V), and the shape and atoms relaxed, the pressure changes by +1.15 and −1.05 GPa, which is a bulk modulus of 54.8 GPa. Each 1% of volume changes a by 0.23% and c by 0.54%.", "The r²SCAN gap changes by +41 meV when squeezed and by −39 meV when stretched, so dE/d ln V is −2.00 eV and dE/dP is 36.4 meV per GPa.", "The gap stays direct, so the least direct gap has nearly the same slope."]}, "run_times": {"this_property": ["r²SCAN relaxation in a fixed cell, 5 runs (8 atoms, 243 k-points): from 23 s (2 steps) to 45 s (4 steps) on 4 vCPUs (Intel Xeon), summing to 2.8 min.", "r²SCAN single point with band energies, 3 runs (8 atoms, bands at 40 k-points): from 21 s (72 k-points) to 27 s (54 k-points) on 4 vCPUs (Intel Xeon), summing to 75 s.", "Together these used 16 vCPU-minutes."]}}